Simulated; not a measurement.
{"formula": "Y(OH)3", "space_group": "P6_3/m", "property": "lattice thermal conductivity", "of": {"temperature_K": 600}, "method": {"name": "the phonons' Boltzmann equation with three-phonon, four-phonon and isotope scattering, and wave-like tunnelling between branches, on forces from r²SCAN", "program": "The DFT code, phono3py 4.13 and FourPhonon 1.3, with our own scripts for the force constants", "known_error": "In our tests near 300 K, some in PBEsol, crystals that were too anharmonic for this method or had imaginary modes came out at 0.3 to 4 times the measured value."}, "notes": ["Wavevectors q are in the reciprocal axes of the conventional cell.", "The remaining notes are on the crystal's structure and ground state.", "The gap in r²SCAN is typically 20 to 30% too narrow, by our tests."], "caution": "Some of these results are doubtful; see the notes after them.", "structure": {"cell": {"a": 6.28, "c": 3.532}, "sites": [["Y", "2c", "1/3", "2/3", 0.25], ["O", "6h", 0.396, 0.0846, 0.25], ["H", "6h", 0.2767, 0.1381, 0.25]], "relaxed_in": "r²SCAN", "starting_structure": "a measured one from the Crystallography Open Database"}, "values": {"conductivity_W_per_m_K": null}, "ground_state": {"method": "r²SCAN", "program": "dft", "energy_above_hull_meV_per_atom": 0, "magnetic_order": "none"}, "notes_on_the_results": {"notes": ["The conductivity isn't settled, since at 600 K the calculated widths of its phonons are on average 95.5% of their frequencies, counting none as over 100%, and we trust this perturbation theory only up to 8%. Without four-phonon scattering, whose calculated rates are unsure once they are so high, the mean width would be 11.2%. The fitted force constants give no imaginary phonon.", "The solution itself came to 1.64 W/(m K), as a mean over directions. That and the figures below may be far off, and count as no values. In our tests, crystals that were too anharmonic mostly came out at 0.4 to 0.9 times their measured conductivities, but CuI at 4 times. The force constants were fitted to the forces in 86 randomly displaced supercells, with Born charges found by perturbation theory with r²SCAN.", "By direction, the solution came to 2.30 W/(m K) in the plane of a and b, and 0.33 along c.", "The heat capacity is 3.76 MJ/(m³ K). In displacements as large as classical thermal motion's, the cubic forces are 26% of the harmonic ones. The strongest bonds set that figure, which says little of a loosely held atom. Over all the modes, most of which carry little heat, the phonons' widths are on average 95.5% of their frequencies, and would be 11.2% without four-phonon scattering. Four-phonon collisions make 80% of the scattering of those that carry the heat.", "Half of the heat is carried by phonons below 76 cm⁻¹, and nine tenths below 263, in a spectrum that reaches 3798 and whose widest gap runs from 833 to 3785. Half is carried by free paths of over 1.2 nm, in modes that hold 0.23% of the heat capacity. Half is carried by phonons that are faster than 3.0 km/s, and half by those that live longer than 0.32 ps. These medians follow whichever modes still carry the heat, so more scattering can raise them. Those figures are of the mean over directions. In the worst one, half of the heat is carried by modes that hold 0.91% of the heat capacity, and the carriers' velocities have a median component that way of 2.6 km/s, and their lifetimes a median of 0.04 ps. In the best, those are 0.07%, 2.6 km/s and 0.61 ps.", "By frequency, in steps of 50 cm⁻¹ from zero, the shares of the heat are 34, 32, 15, 7, 2, 3 and 3%, with 4% above 350. By branch, counted from the lowest at each wavevector, the first 6 carry 15, 13, 49, 4, 5 and 2%, and the other 36 together 13%.", "These are the 8 modes with the largest shares of the heat on this mesh of 539 wavevectors, each with its number of equivalent wavevectors, its frequency, speed and lifetime, and their joint share: branch 3 at q = (1/7, 0, 0), ×6, 47 cm⁻¹, 5.2 km/s, 0.92 ps, 20.4%; branch 1 at q = (1/7, 0, 0), ×6, 25 cm⁻¹, 2.8 km/s, 1.5 ps, 9.5%; branch 3 at q = (1/7, 1/7, 0), ×6, 76 cm⁻¹, 3.9 km/s, 0.81 ps, 8.1%; branch 3 at q = (2/7, 0, 0), ×6, 88 cm⁻¹, 4.0 km/s, 0.54 ps, 5.2%; branch 2 at q = (1/7, 1/7, 1/11), ×12, 54 cm⁻¹, 3.0 km/s, 0.43 ps, 4.7%; branch 3 at q = (0, 0, 1/11), ×2, 59 cm⁻¹, 6.8 km/s, 0.19 ps, 2.7%; branch 3 at q = (0, 0, 2/11), ×2, 115 cm⁻¹, 6.2 km/s, 0.29 ps, 2.3%; branch 3 at q = (1/7, 0, 1/11), ×12, 72 cm⁻¹, 5.7 km/s, 0.04 ps, 2.2%. The modes nearest Γ also stand for the longer waves that the mesh misses, so their shares, and those of the lowest frequencies, depend on the mesh. The four-phonon rates are sampled at random, so the lifetime and share of a mode that is scattered mostly that way can be far off.", "It would be 74% higher without four-phonon scattering, the same with one isotope of each element, and the same by relaxation times. Tunnelling between modes gives 95% of it, or 1.6 W/(m K), which is left out of the shares of the heat above. In grains of 100 nm, whose walls scatter every phonon, it is 1.64 W/(m K), or 100% as much. Of the heat in those grains, tunnelling aside, half is carried below 76 cm⁻¹ and nine tenths below 267, and the lowest three branches carry 76%. With the bulk crystal's tunnelling, the conductivity within such a grain is 2.30 W/(m K) along a, 2.30 along b and 0.33 along c. Tunnelling isn't calculated again for the mean values without four-phonon scattering, with one isotope of each element and in grains, but is held at 1.6 W/(m K).", "By the fitted force constants, the lowest optical mode at Γ is 151 cm⁻¹, moving the atoms mostly along c, with 95% of its kinetic energy on Y; and the lowest mode of the waves that double the cell, at M, is 60 cm⁻¹, moving the atoms mostly perpendicular to c, with 64% of its kinetic energy on Y and 34% on O.", "At 600 K its phonons are strongly damped. Heat then also shifts their frequencies, which is left out, and can change the value by a third or more. The widths and the four-phonon share may be too high, and the conductivity too low, since the crystal has stiff bonds, with phonons up to 3798 cm⁻¹, and where such bonds swing, as in a molecular ion, this method can overstate four-phonon scattering. Hydrogen's zero-point motion is large, and its effect on the force constants is left out. In our test, r²SCAN gave LiH 1.5 times its measured conductivity, and NaH 3 times a pressed pellet's.", "A separate calculation of its harmonic spectrum, by frozen waves, found no imaginary mode at its own wavevectors.", "The remaining notes are on the crystal's structure and ground state.", "Learned potentials relaxed some other structures of this formula and put them higher, and DFT didn't calculate them, so one may still be lower."]}, "run_times": {"this_property": ["Drawing of randomly displaced supercells: 2 s on 4 vCPUs (AMD EPYC).", "r²SCAN single point, 52 runs: from 7 s (42 atoms, 8 k-points) to 15 s (56 atoms, 2×2×2 k-mesh) on 4 vCPUs (AMD EPYC), summing to 9.7 min.", "r²SCAN single point, 38 runs (70 atoms): from 7 s to 16 s (both of those: 2×2×2 k-mesh) on 16 vCPUs (AMD EPYC), summing to 5.7 min.", "r²SCAN DFPT permittivity and Born charges with their ground state (14 atoms, 112 k-points, further k-points of its own for the field's response): 7 s on 16 vCPUs (AMD EPYC).", "phono3py and FourPhonon, phonon Boltzmann transport with three-phonon scattering and randomly sampled four-phonon processes, after a fit of force constants to given forces (14 atoms, 539 three-phonon q-points): 3.3 min on 16 vCPUs (AMD EPYC).", "Together these used 3.1 vCPU-hours."]}}